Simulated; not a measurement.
{"formula": "Bi2Ti2O7", "space_group": "C2/m", "property": "effective masses", "method": {"name": "r²SCAN without spin–orbit coupling or phonons, as the bare bands' conductivity masses, averaged over each edge's carriers at 300 K", "program": "The DFT code and BoltzTraP2 26.3.1", "known_error": "Without spin–orbit coupling, masses in compounds of Tl, Pb, Bi, Po or At can be far off, and in our tests on two lead chalcogenides were about four times the measured ones or more."}, "notes": ["A carrier's mass is the harmonic mean over directions.", "The distance to the next band is the least at one k-point, among the states within 0.1 eV of the edge.", "Spin–orbit coupling on its heavy atoms can change the masses markedly.", "Coordinates of k are in the reciprocal axes of the conventional cell.", "The remaining notes are on the crystal's structure and ground state.", "With spin–orbit coupling a gap in r²SCAN is usually too narrow, so it needn't be nearer the real one than the gap without."], "caution": "Some of these results are doubtful; see the notes after them.", "values": {"electron_mass_mₑ": 1.2, "electron_masses_by_direction_mₑ": {"along b": 0.69, "at 17° from the normal to the bc plane": 1.5, "at 17° from c": 2.2}, "electron_density_of_states_mass_mₑ": 1.3, "effective_density_of_conduction_states_at_300_K_per_cm3": 3.8e+19, "conduction_bottom_at": "zone-boundary point k = (0, 1, 0)", "distance_to_the_next_conduction_band_eV": 0.29, "hole_mass_mₑ": 1.8, "hole_masses_by_direction_mₑ": {"at 29° from the normal to the ab plane": 0.86, "at 29° from a": 2.8, "along b": 8.5}, "hole_density_of_states_mass_mₑ": 2.8, "effective_density_of_valence_states_at_300_K_per_cm3": 1.2e+20, "valence_top_at": "zone-boundary point k = (0, 0, 0.5)", "distance_to_the_next_valence_band_eV": 0.69}, "structure": {"cell": {"a": 7.599, "b": 8.202, "c": 5.18, "beta": 96.19}, "sites": [["Bi", "4g", 0, 0.2845, 0], ["Ti", "4i", 0.2391, 0, 0.4595], ["O", "2c", 0, 0, 0.5], ["O", "4i", 0.3922, 0, 0.7719], ["O", "8j", 0.2254, 0.3278, 0.7408]], "relaxed_in": "r²SCAN", "starting_structure": "a calculated one from the Alexandria database"}, "ground_state": {"method": "r²SCAN", "program": "dft", "energy_above_hull_meV_per_atom": 47, "magnetic_order": "none"}, "notes_on_the_results": {"notes": ["HSE06 puts the conduction bottom at zone-boundary point k = (0, 0, 0.5), so the electrons' masses may differ from these.", "The remaining notes are on the crystal's structure and ground state.", "Another structure of this formula, one from the Materials Project in space group Pna2_1, lies 29 meV per atom below the crystal.", "Without spin–orbit coupling, a wide gap in r²SCAN of an oxide of Bi is typically within about 10% of the measured edge of absorption."]}, "run_times": {"this_property": ["r²SCAN single point with band energies (11 atoms, 54 k-points, bands at 109 k-points): 13 s on 4 vCPUs (AMD EPYC).", "r²SCAN single point with band energies, 4 runs (11 atoms, 54 k-points): from 6 s (bands at 292 k-points) to 7 s (bands at 320 k-points) on 16 vCPUs (AMD EPYC), summing to 27 s.", "BoltzTraP2, band interpolation and Boltzmann transport (11 atoms, 4 bands, 625 irreducible k-points): 8 s on 4 vCPUs (Intel Xeon).", "Together these used 8.6 vCPU-minutes."]}}